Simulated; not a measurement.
{"material": "amorphous SiO₂/largely crystalline HfO₂ with an oxide layer of 75% Sc and 25% Ga", "family": "dipole layers between amorphous silica and largely crystalline hafnia", "design": {"dopant": "Ga", "codopant": "Sc", "share": 75}, "added_cations_1e14_per_cm2": {"Ga": 1.81, "Sc": 5.44}, "method": "Learned potentials made this structure. NEP89 quenched the two films, and PET-MAD relaxed them, and then, with every mass set to 25 u, melted the middle of the stack at 5000 K, held it at 3200 K for 4.5 ps, cooled it to 1400 K in 9 ps and then to 100 K, and relaxed it. r²SCAN at 500 eV (PAW, Γ point, dipole correction) then relaxed it for up to 12 steps, towards 0.12 eV/Å. Atoms tagged 0 stayed where the potentials put them, and those tagged 2 moved as one body. The undoped stacks' and crystalline oxides' values were calculated beforehand in the DFT code, with the same PAW files. A threshold shift is the vacuum step of a blank, which is the same stack with a layer of HfO₂, less this stack's.", "check_against_measurements": "This method missed its check: for six elements, differences between mean shifts were 0.32 V off, where 0.25 was allowed and predicting no change gives 0.44. That supports a large change's direction, and not its size. The other quantities are unchecked. No measured shift was compared for Ga. Measured with Sc alone, in other stacks: −0.05 V for a whole film of its oxide, with fixed charge taken out (Adachi et al., ECS Transactions 11(4), 157, 2007).", "limits": "There is no silicon channel, gate metal or fixed charge, and the layer was put at the interface by hand. The potentials have no explicit long-range electrostatics. PET-MAD's energies favour large dipoles more than r²SCAN's do, so it probably exaggerates differences between layers. The slab's free faces can set its gap. The melt's height is fixed by an assumed volume for each oxide, which the added thickness mostly repeats.", "note": "This is one small glass. Its step scatters from glass to glass by 0.6 to 1.2 V, depending on the layer, so only the mean of many is a prediction. A state's shares are as the DFT code divides it among the atoms, and another division would give other shares.", "zero_of_the_shifts": "The blank only adds HfO₂ to HfO₂, which should shift nothing, yet its vacuum step lies 0.26 ± 0.05 V from that of the stack with no layer, for an unknown cause. So the zero of these shifts is unsure by about that much, and those from the blank were mostly more negative than the measured ones. This layer's mean shift is negative from the blank and positive from the stack with no layer, so the calculation doesn't show which way it moves a threshold.", "threshold_shift_of_all_cells_V": {"mean": -0.206, "standard_error": 0.065, "cells": 125, "mean_from_the_stack_with_no_layer": 0.062}, "r2SCAN": {"vacuum_step_hafnia_less_silica_eV": -1.142, "slab_gap_eV": 4.05, "highest_filled_state_shares": {"O": 0.95, "Si": 0.02, "Hf": 0.0, "Ga": 0.01, "Sc": 0.02}, "lowest_empty_state_shares": {"O": 0.37, "Si": 0.01, "Hf": 0.5, "Ga": 0.04, "Sc": 0.09}, "threshold_shift_V": 0.688, "largest_force_left_eV_per_angstrom": 0.361, "dopants": {"Ga": {"effective_coordination_number": 4.58, "oxygen_bond_angstrom": 1.934, "share_of_its_oxygens_on_Si": 0.4, "share_of_its_oxygens_on_Hf": 0.6}, "Sc": {"effective_coordination_number": 4.85, "oxygen_bond_angstrom": 2.064, "share_of_its_oxygens_on_Si": 0.52, "share_of_its_oxygens_on_Hf": 0.64}}, "Si_O_Si_bridges": 39, "oxygens_on_one_Si": 18, "O_O_bonds": 0}, "structure_from_the_learned_potentials": {"cell_angstrom": [10.5, 10.5, 29.0], "elements": "O O Si Si Si O O O Si O O Si O O Si O Si O Si Si O O O O O Si O Si O O O O Si O Si Si O O Si O O O O Si O O O O O O Si O O Si O O O O O O Si O Si O Si Si O O O Si Si O O O O O O O Hf O O Hf O Hf O Hf Hf O Hf O Hf Hf O O Hf O O O Hf O O O O O O Hf O O Hf O O Hf O O Hf O Hf O Hf O Hf Hf Hf O Hf O Hf O O O Hf O O O O O O O O O Hf O O Hf Ga O O O O O O O O Sc O Sc O Sc Ga Sc Sc Sc O O", "tags": "11100011100110011011101000011110000000100010011110101111001111101011100022111121112122111221121122212221122111211111211112212211121212112211111211111111111111111111", "positions_angstrom": [[4.818, 9.588, 10.987], [9.6, 0.43, 11.027], [0.343, 5.638, 11.128], [5.177, 0.056, 7.065], [10.236, 8.836, 7.451], [8.065, 0.122, 8.764], [5.422, 1.833, 13.155], [3.051, 7.773, 11.625], [5.265, 2.267, 14.755], [1.141, 4.42, 7.845], [4.697, 5.555, 5.885], [0.858, 2.715, 11.854], [9.491, 0.929, 15.074], [2.021, 5.082, 5.48], [1.091, 3.98, 6.278], [1.203, 6.071, 12.409], [3.328, 9.364, 11.604], [6.965, 6.523, 7.028], [9.046, 9.969, 9.887], [4.9, 4.837, 9.753], [1.056, 6.108, 9.739], [5.476, 10.496, 8.628], [7.87, 6.75, 9.371], [4.266, 1.364, 6.666], [8.49, 2.088, 7.036], [3.159, 6.142, 6.01], [2.283, 10.496, 5.695], [5.215, 0.41, 10.146], [4.057, 3.351, 14.569], [1.381, 2.017, 10.497], [5.332, 6.101, 10.73], [9.384, 10.019, 6.655], [2.674, 8.983, 6.208], [4.204, 9.258, 6.786], [2.622, 1.268, 6.678], [8.585, 3.684, 6.692], [8.774, 4.814, 7.872], [2.877, 6.382, 7.598], [2.376, 0.958, 9.84], [6.706, 0.15, 6.459], [2.934, 7.616, 5.327], [1.292, 8.655, 7.04], [9.654, 8.787, 16.315], [8.154, 0.487, 7.186], [1.854, 2.555, 6.1], [8.258, 8.861, 10.758], [3.262, 4.797, 9.554], [4.773, 1.038, 15.649], [5.251, 3.602, 10.704], [9.471, 7.399, 7.258], [6.817, 1.265, 12.43], [7.084, 4.106, 6.101], [7.241, 6.941, 12.067], [9.25, 7.937, 14.919], [6.462, 1.138, 10.863], [2.252, 9.996, 10.527], [10.009, 3.853, 5.846], [5.543, 4.683, 8.248], [5.25, 7.041, 13.629], [9.543, 6.506, 11.28], [8.207, 7.268, 10.851], [5.54, 5.397, 16.135], [2.674, 6.615, 12.649], [2.164, 1.002, 8.238], [5.833, 6.211, 12.326], [2.068, 5.464, 8.661], [0.091, 4.047, 11.308], [3.908, 1.42, 10.234], [8.031, 2.257, 12.839], [8.352, 6.4, 7.891], [6.032, 5.204, 6.775], [10.206, 9.215, 9.032], [9.368, 3.418, 22.029], [1.862, 10.278, 21.41], [9.958, 0.334, 18.046], [8.576, 3.131, 17.525], [9.753, 8.888, 13.712], [0.042, 6.229, 17.62], [3.304, 8.678, 21.858], [10.189, 6.589, 15.043], [10.009, 5.14, 20.077], [9.866, 4.596, 16.759], [9.946, 8.762, 23.673], [5.458, 3.465, 20.241], [1.893, 1.683, 23.335], [3.074, 1.642, 21.672], [1.453, 7.01, 15.85], [4.929, 5.601, 20.812], [9.323, 0.197, 13.013], [4.122, 3.46, 21.825], [8.679, 1.499, 21.824], [8.602, 8.946, 18.117], [10.313, 8.51, 19.301], [6.803, 4.834, 22.569], [5.851, 0.05, 20.698], [7.557, 7.344, 18.204], [9.759, 7.112, 21.788], [7.205, 7.825, 23.6], [5.93, 6.698, 22.648], [1.628, 9.021, 15.509], [9.873, 10.253, 21.534], [1.497, 3.634, 21.535], [1.974, 8.73, 23.489], [7.061, 2.049, 20.584], [10.466, 3.725, 15.068], [0.619, 7.004, 23.248], [1.716, 6.894, 21.55], [1.834, 1.687, 19.91], [6.578, 3.888, 17.217], [2.215, 7.235, 17.726], [1.885, 5.109, 23.558], [0.979, 10.271, 19.565], [2.525, 5.157, 15.973], [4.607, 1.64, 20.198], [0.433, 0.021, 16.25], [5.139, 9.906, 18.848], [8.712, 5.322, 21.79], [6.973, 4.702, 19.19], [0.625, 3.312, 19.671], [8.028, 4.821, 15.819], [0.756, 6.688, 19.488], [3.016, 5.255, 21.849], [0.504, 3.466, 23.229], [1.967, 10.14, 17.85], [8.375, 8.621, 22.195], [9.888, 1.501, 23.517], [3.591, 8.748, 18.122], [2.24, 5.18, 19.625], [1.895, 1.199, 15.411], [7.372, 10.415, 22.193], [6.25, 6.561, 19.451], [9.909, 5.292, 23.57], [6.658, 2.762, 15.362], [5.389, 8.47, 21.411], [7.438, 6.976, 21.103], [4.462, 9.255, 16.39], [3.934, 6.845, 22.91], [4.3, 0.102, 22.096], [2.613, 8.631, 19.932], [4.701, 4.0, 18.391], [8.138, 1.407, 18.586], [7.771, 10.074, 19.671], [0.767, 3.5, 17.745], [0.68, 10.351, 23.123], [5.673, 0.166, 17.126], [7.707, 7.574, 14.977], [2.193, 3.1, 12.744], [3.664, 5.313, 12.579], [0.102, 1.855, 12.971], [7.501, 10.406, 17.14], [3.235, 10.043, 13.048], [6.27, 1.989, 17.964], [4.621, 6.982, 18.403], [3.271, 10.14, 14.974], [6.19, 4.87, 13.304], [8.697, 2.743, 14.634], [2.723, 7.024, 14.226], [3.371, 5.391, 17.923], [6.884, 5.987, 14.837], [4.206, 5.522, 14.637], [4.155, 3.344, 12.241], [1.839, 3.067, 14.807], [7.341, 10.398, 13.071], [9.614, 1.955, 19.987]]}, "structure_after_r2SCAN": {"cell_angstrom": [10.5, 10.5, 29.0], "elements": "O O Si Si Si O O O Si O O Si O O Si O Si O Si Si O O O O O Si O Si O O O O Si O Si Si O O Si O O O O Si O O O O O O Si O O Si O O O O O O Si O Si O Si Si O O O Si Si O O O O O O O Hf O O Hf O Hf O Hf Hf O Hf O Hf Hf O O Hf O O O Hf O O O O O O Hf O O Hf O O Hf O O Hf O Hf O Hf O Hf Hf Hf O Hf O Hf O O O Hf O O O O O O O O O Hf O O Hf Ga O O O O O O O O Sc O Sc O Sc Ga Sc Sc Sc O O", "tags": "11100011100110011011101000011110000000100010011110101111001111101011100022111121112122111221121122212221122111211111211112212211121212112211111211111111111111111111", "positions_angstrom": [[4.725, 9.547, 10.946], [9.564, 0.404, 11.06], [0.303, 5.703, 11.066], [5.177, 0.056, 7.065], [10.236, 8.836, 7.451], [8.065, 0.122, 8.764], [5.349, 1.845, 13.192], [2.915, 7.787, 11.641], [5.098, 2.337, 14.766], [1.141, 4.42, 7.845], [4.697, 5.555, 5.885], [0.834, 2.818, 11.604], [9.495, 1.106, 15.042], [2.021, 5.082, 5.48], [1.091, 3.98, 6.278], [1.175, 5.931, 12.397], [3.238, 9.365, 11.582], [6.965, 6.523, 7.028], [9.027, 9.956, 9.891], [4.879, 4.83, 9.732], [1.062, 6.172, 9.706], [5.476, 10.496, 8.628], [7.883, 6.689, 9.387], [4.266, 1.364, 6.666], [8.49, 2.088, 7.036], [3.159, 6.142, 6.01], [2.283, 10.496, 5.695], [5.158, 0.388, 10.146], [3.869, 3.387, 14.53], [1.227, 1.988, 10.306], [5.249, 6.105, 10.716], [9.384, 10.019, 6.655], [2.674, 8.983, 6.208], [4.204, 9.258, 6.786], [2.622, 1.268, 6.678], [8.585, 3.684, 6.692], [8.774, 4.814, 7.872], [2.877, 6.382, 7.598], [2.332, 0.946, 9.821], [6.706, 0.15, 6.459], [2.934, 7.616, 5.327], [1.292, 8.655, 7.04], [9.618, 8.872, 16.302], [8.154, 0.487, 7.186], [1.854, 2.555, 6.1], [8.146, 8.869, 10.705], [3.239, 4.769, 9.547], [4.634, 1.113, 15.672], [5.252, 3.584, 10.654], [9.471, 7.399, 7.258], [6.739, 1.264, 12.473], [7.084, 4.106, 6.101], [7.198, 6.857, 12.036], [9.236, 8.01, 14.895], [6.386, 1.099, 10.913], [2.158, 10.002, 10.525], [10.009, 3.853, 5.846], [5.543, 4.683, 8.248], [5.323, 6.976, 13.719], [9.586, 6.687, 11.299], [8.166, 7.278, 10.85], [5.51, 5.472, 16.102], [2.568, 6.637, 12.681], [2.164, 1.002, 8.238], [5.759, 6.15, 12.313], [2.068, 5.464, 8.661], [-0.018, 4.105, 11.098], [3.853, 1.395, 10.227], [7.975, 2.257, 12.884], [8.352, 6.4, 7.891], [6.032, 5.204, 6.775], [10.206, 9.215, 9.032], [9.278, 3.61, 22.028], [1.772, 10.471, 21.409], [9.782, 0.52, 17.956], [8.473, 3.289, 17.517], [9.769, 9.024, 13.742], [-0.054, 6.381, 17.592], [3.214, 8.871, 21.858], [10.189, 6.674, 15.008], [9.922, 5.363, 20.082], [9.81, 4.721, 16.713], [9.856, 8.955, 23.673], [5.424, 3.666, 20.3], [1.802, 1.876, 23.334], [2.983, 1.834, 21.671], [1.384, 7.105, 15.972], [4.843, 5.803, 20.815], [9.284, 0.321, 13.048], [4.032, 3.653, 21.824], [8.589, 1.692, 21.824], [8.512, 9.092, 18.082], [10.214, 8.74, 19.307], [6.713, 5.027, 22.569], [5.749, 0.206, 20.708], [7.447, 7.522, 18.187], [9.668, 7.305, 21.787], [7.115, 8.018, 23.599], [5.84, 6.891, 22.648], [1.668, 9.074, 15.675], [9.783, 10.446, 21.533], [1.407, 3.827, 21.535], [1.883, 8.922, 23.488], [7.061, 2.275, 20.532], [10.386, 3.766, 15.044], [0.529, 7.197, 23.248], [1.626, 7.086, 21.549], [1.788, 1.945, 19.91], [6.484, 4.023, 17.233], [2.07, 7.398, 17.89], [1.795, 5.302, 23.557], [0.672, 10.702, 19.632], [2.574, 5.453, 16.183], [4.583, 1.845, 20.247], [0.39, 0.087, 16.267], [4.994, 10.094, 18.88], [8.622, 5.514, 21.789], [6.913, 4.902, 19.196], [0.526, 3.58, 19.695], [7.966, 4.866, 15.7], [0.708, 6.954, 19.487], [2.926, 5.447, 21.849], [0.414, 3.659, 23.229], [1.754, 10.344, 17.962], [8.285, 8.814, 22.194], [9.798, 1.694, 23.516], [3.405, 8.954, 18.177], [2.125, 5.329, 19.678], [1.832, 1.135, 15.288], [7.282, 10.608, 22.192], [6.155, 6.756, 19.448], [9.819, 5.485, 23.569], [6.484, 2.857, 15.379], [5.299, 8.662, 21.411], [7.347, 7.18, 21.098], [4.395, 9.346, 16.456], [3.844, 7.038, 22.909], [4.21, 0.295, 22.096], [2.601, 8.723, 20.0], [4.667, 4.161, 18.446], [8.028, 1.551, 18.566], [7.681, 10.223, 19.661], [0.64, 3.679, 17.775], [0.59, 10.544, 23.122], [5.561, 0.276, 17.148], [7.709, 7.623, 14.942], [2.218, 3.194, 12.403], [3.668, 5.43, 12.629], [0.181, 1.999, 12.858], [7.392, 10.534, 17.119], [3.162, 10.049, 13.022], [6.171, 2.11, 17.942], [4.535, 7.198, 18.407], [3.255, 10.129, 14.958], [6.087, 4.758, 13.184], [8.487, 2.906, 14.705], [2.605, 7.066, 14.242], [3.324, 5.578, 18.061], [6.773, 6.093, 14.758], [4.044, 5.541, 14.74], [4.234, 3.49, 12.265], [1.472, 2.784, 14.331], [7.318, 10.412, 13.109], [9.654, 1.989, 19.98]]}, "run_times": ["melt and quench of 2 cells with the learned potential PET-MAD, 64 runs (164 atoms): 4,152 to 5,146 s each on 4 vCPUs (AMD EPYC).", "r²SCAN relaxation, 127 runs (164 atoms): 97 to 1,127 s each on 16 vCPUs (AMD EPYC, Intel Xeon).", "HSE06 single point, 4 runs (164 atoms): 407 to 981 s each on 16 vCPUs (AMD EPYC, Intel Xeon)."]}